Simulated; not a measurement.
{"formula": "YPd4AuAl2", "space_group": "I4/mmm", "property": "Bader charges", "method": {"name": "r²SCAN, with Bader's analysis of the density", "program": "our DFT code", "known_error": "In our tests on over 100 crystals, our DFT code's and VASP's mean charges of an element differed by 0.01 e in the median, and by about 0.3 e at most, in perchlorates, where our DFT code's match a calculation with all the electrons."}, "notes": ["A Bader charge is not an oxidation state: in a salt it's usually smaller, and in an alloy it also counts how the atoms share the space.", "Our own script averages the atoms' charges, and gives any maximum of the density on a bond between two like atoms of a non-metal or metalloid to those atoms.", "Electrons between the atoms, as in an electride, count as an atom's unless the density has a maximum there.", "The values leave out spin–orbit coupling."], "structure": {"cell": {"a": 4.205, "c": 14.531}, "sites": [["Y", "2a", 0, 0, 0], ["Pd", "8g", 0, 0.5, 0.1452], ["Au", "2b", 0, 0, 0.5], ["Al", "4e", 0, 0, 0.2526]], "relaxed_in": "r²SCAN", "starting_structure": "a calculated one, made by putting other elements into a structure from the Materials Project or the Crystallography Open Database and relaxing it with the learned potential PET-OMat"}, "values": {"mean_charges_e": {"Y": 1.78, "Pd": -1.2, "Au": -0.78, "Al": 1.91}, "mean_basin_volumes_Å3": {"Y": 13.6, "Pd": 20.2, "Au": 21.8, "Al": 6.1}}, "ground_state": {"method": "r²SCAN", "program": "our DFT code", "energy_above_hull_meV_per_atom": 0, "magnetic_order": "none"}, "run_times": {"this_property": ["Our DFT code, r²SCAN single point with Bader charges (8 atoms, 800 k-points): 26 s on 4 vCPUs (AMD EPYC)."]}}